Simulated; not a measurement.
{"formula": "Ac2TcO6", "space_group": "P2_1/c", "property": "refractive index and optical absorption", "method": {"name": "r²SCAN by independent particles, moved to HSE06's gap, without excitons, local fields, phonons or spin–orbit coupling", "program": "dft", "known_error": "We have no test on magnets, and in our tests on 54 other crystals with direct gaps over 1.2 eV, it missed the refractive index measured below the gap by 3% on average."}, "notes": ["Spin–orbit coupling, which is left out, may change the gap and this spectrum.", "The onsets share the error of HSE06's gap. In our one test on a magnet of a 4d or 5d metal HSE06's gap was about 2 eV wider than the measured one, and in 44 magnetic insulators of 3d metals it missed by 0.7 eV on average.", "Coordinates of k are in the reciprocal axes of the conventional cell.", "The remaining notes are on the crystal's structure and ground state.", "r²SCAN can choose the wrong magnetic order, or give one to a crystal that really has none."], "caution": "Some of these results are doubtful; see the notes after them.", "values": {"refractive_index_at_long_wavelengths": 2.43, "electronic_permittivity": 5.91, "refractive_index_at_589_nm": 1.74, "refractive_index_at_589_nm_by_polarisation": {"at 45° from a": 1.43, "along b": 1.74, "at 13° from c": 2.0}, "birefringence_at_long_wavelengths": 0.253, "birefringence_at_589_nm": 0.57, "abbe_number": null, "onset_of_direct_absorption_at_1_per_μm_eV": 1.39, "onset_above_band_gap_eV": 0.09, "onset_of_direct_absorption_at_10_per_μm_eV": 1.58, "direct_absorption_at_589_nm_per_μm": 0.76, "efficiency_of_an_ideal_solar_cell_0.5_μm_thick_by_direct_absorption_percent": 20.4}, "structure": {"cell": {"a": 5.626, "b": 6.472, "c": 9.233, "beta": 121.74}, "sites": [["Ac", "4e", 0.2818, 0.0921, 0.7492], ["Tc", "2a", 0, 0, 0], ["O", "4e", 0.1169, 0.0459, 0.2346], ["O", "4e", 0.1885, 0.7455, 0.0601], ["O", "4e", 0.3378, 0.1422, 0.0455]], "relaxed_in": "r²SCAN", "starting_structure": "a calculated one from the Alexandria database"}, "ground_state": {"method": "r²SCAN", "program": "dft", "energy_above_hull_meV_per_atom": 39, "magnetic_order": "ferromagnetic", "kind_of_order_is_decided_in_this_method": false}, "notes_on_the_results": {"notes": ["Every transition is moved up by 1.24 eV, which makes the least direct gap 1.39 eV, as in HSE06. The band gap in HSE06 is 1.30 eV, and without phonons nothing is absorbed between the two.", "The transition across r²SCAN's least direct gap, at the zone-boundary point k = (0.5, 0, 0), is forbidden or nearly so: its Kane energy 2|p|²/m is under 0.01 eV. The first transition at that point whose mean Kane energy is 1 eV or more lies 2.78 eV higher.", "The polarisations' onsets lie close together: their spread, from where one reaches 1 per μm to where all do, is 0.07 eV.", "Up to 8 eV, the mean ε₂, smoothed by 0.1 eV, has peaks of 6.5 at 1.7 eV and 6.1 at 4.1 eV.", "Light of 589 nm lies above the direct gap, so the index there is the real part of a complex one, which we haven't tested and which can change fast with the wavelength. The mean index rises by 0.7071 from 656 to 486 nm, for an Abbe number of 1.1, which doesn't count, since the crystal absorbs at or near those wavelengths.", "Sunlight (AM1.5G) offers 35.8 mA/cm² above the band gap of 1.30 eV, of which a film 500 nm thick on a mirror, with no reflection at its front, absorbs 22.3 by direct transitions. With only the radiative loss of a perfect absorber with that gap, a film's efficiency would be 20.4%. That is as uncertain as the absorption near the edge.", "The shift exceeds the gap that it corrects, so the strength of the absorption near the edge is uncertain. Where that absorption is strong, the index is uncertain too, even at long wavelengths. In a magnet one shift for all transitions is crude, and those within an ion's own shell, which colour many such crystals, are missing.", "HSE06 can hold up moments and open a false gap in a compound of a 4d or 5d metal that is really a metal, as many ruthenates and molybdates are.", "The remaining notes are on the crystal's structure and ground state.", "The magnetic order is undecided, since the lowest states are too close to rank with confidence.", "The gap depends on the order: in r²SCAN and on the same k-points, another state, with opposed spins and no net moment, has a gap of 0.27 eV.", "Without a U, the gap in r²SCAN of a compound with moments on an open d shell can be several times too narrow."]}, "run_times": {"this_property": ["HSE06 single point with band energies (18 atoms, 30 k-points, bands at 7 k-points, spin-polarised): 42 s on 32 vCPUs (AMD EPYC).", "r²SCAN single point with independent-particle optics, 2 runs (18 atoms, 320 k-points, spin-polarised): 68 s (1 k-point for the optics, 80 empty bands) and 24 min (117 empty bands, k·p interpolation between the k-points) on 16 vCPUs.", "Together these used 7.2 vCPU-hours."]}}